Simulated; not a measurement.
{"formula": "ZrTi3Zn", "space_group": "Cmcm", "property": "orbital make-up of the electronic states", "method": {"name": "r²SCAN, with Löwdin's projections of the states", "program": "our DFT code", "known_error": "In our tests on 61 crystals, our DFT code and VASP agreed within 0.05 eV on a centre and 1 point on a share nine times in ten, but another choice of orbitals often changes a share by 10 to 60% of itself, and typically moves a centre by 0.1 eV, or by 0.3 for an early metal's d and 0.7 for a metal's p."}, "notes": ["Our DFT code projects the states on free atoms' orbitals, made orthogonal by Löwdin's method, and our own script averages over energy, so counts and shares are approximate.", "A shell's centre is the mean energy of the middle 80% of its filled states, over all its element's atoms, and its marks are the means around their 10% and 90% points. Its count includes its share of the bonds, so a formally empty shell has one too.", "In our tests against measurement (in arXiv:1505.05245 and arXiv:2007.11150), r²SCAN put the d states of Zn and Cd 1.6 to 3.2 eV too high.", "Energies are from the Fermi level, and states are counted down to −17 eV. A shell may have gaps between its marks, so its centre is a mean and needn't be a level. Weight in a distant band can pull a mark far out, and the centre too.", "Densities of states are of both spins, and are converged to about 5%, except beside narrow peaks and in dips. Those at the Fermi level are averaged over about 0.1 eV, so beside a steep edge they take in its tail.", "The rest of the states lies in shells that aren't named, such as most elements' outer s, or in no orbital, as between the atoms. Most metals' empty p shells aren't projected on, so their neighbours' counts and shares take in part of that weight."], "caution": "The crystal's structure or ground state is in some doubt; see the notes after the results.", "structure": {"cell": {"a": 4.57, "b": 13.763, "c": 5.686}, "sites": [["Zr", "4c", 0, 0.2002, 0.25], ["Ti", "4c", 0, 0.9903, 0.25], ["Ti", "8f", 0, 0.4039, 0.5134], ["Zn", "4c", 0, 0.802, 0.25]], "relaxed_in": "r²SCAN", "starting_structure": "a calculated one from the Alexandria database"}, "values": {"filled_shells": {"Zr 4d": {"electrons_per_atom": 3.6, "centre_eV": -1.47, "lower_mark_eV": -3.9, "upper_mark_eV": -0.4}, "Ti 3d": {"electrons_per_atom": 2.9, "centre_eV": -1.12, "lower_mark_eV": -2.5, "upper_mark_eV": -0.3}, "Zn 3d": {"electrons_per_atom": 9.9, "centre_eV": -7.2, "lower_mark_eV": -7.3, "upper_mark_eV": -7.1}}, "states_at_the_fermi_level_per_eV_per_atom": 0.87, "mean_states_per_eV_per_atom_in_ranges_from_the_fermi_level": {"−1.5 to 0 eV": 1.27, "−0.3 to 0 eV": 1.05, "0 to 0.3 eV": 0.72, "0 to 1.5 eV": 1.03}, "shares_at_the_fermi_level_percent": {"Ti 3d": 68, "Zr 4d": 16, "the rest": 16}, "states_at_the_fermi_level_per_eV_per_atom_of_its_element": {"Zr 4d": 0.71, "Ti 3d": 0.98, "Zn 3d": 0.017}}, "ground_state": {"method": "r²SCAN", "program": "our DFT code", "energy_above_hull_meV_per_atom": 48, "magnetic_order": "ferrimagnetic"}, "notes_on_the_results": {"notes": ["Within 1.5 eV of the Fermi level the density of states, per eV and atom and averaged over about 0.1 eV, is highest (1.68) at −0.75 eV. It stays above half of that from −1.88 to +0.03 eV, which reaches beyond those 1.5 eV. Within 1.5 eV of the Fermi level it is lowest (0.68) at +0.25 eV.", "The remaining notes are on the crystal's structure and ground state.", "DFT often gives a metal weak moments that the real one lacks, so this one's may not be real."]}, "run_times": {"this_property": ["Our DFT code, r²SCAN single point with density of states (10 atoms, 384 k-points, 2,700-point k-mesh for the density of states, spin-polarised): 95 s on 16 vCPUs (AMD EPYC)."]}}